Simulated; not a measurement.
{"formula": "C3H10BF4N", "space_group": "P2_1/m", "property": "refractive index and optical absorption", "method": {"name": "r²SCAN+rVV10 by independent particles, moved to HSE06's gap, without excitons, local fields, phonons or spin–orbit coupling", "program": "dft", "known_error": "In our tests on three crystals of molecules or rare-gas atoms the refractive index was 6 to 9% too high, partly because their relaxed cells are denser than the measured ones."}, "notes": ["The onsets rest on HSE06's gap, which is too narrow in such crystals, and leave out excitons, which lower a real edge and so take back much of that error, or reverse it. In our two tests, that gap lay 0.3 and 0.4 eV above the measured edge of absorption.", "The remaining notes are on the crystal's structure and ground state.", "In a crystal of molecules, the gap in r²SCAN+rVV10 was typically 35 to 45% narrower than by G₀W₀ in our tests."], "values": {"refractive_index_at_long_wavelengths": 1.43, "electronic_permittivity": 2.05, "refractive_index_at_589_nm": 1.44, "birefringence_at_long_wavelengths": 0.003, "birefringence_at_589_nm": 0.003, "abbe_number": 110, "onset_of_direct_absorption_at_1_per_μm_eV": 10.4, "onset_above_band_gap_eV": 0.36, "onset_of_direct_absorption_at_10_per_μm_eV": 10.87, "direct_absorption_at_589_nm_per_μm": 0, "efficiency_of_an_ideal_solar_cell_0.5_μm_thick_by_direct_absorption_percent": 0.0}, "structure": {"cell": {"a": 5.297, "b": 8.326, "c": 7.336, "beta": 104.1}, "sites": [["C", "2e", 0.1861, 0.25, 0.0791], ["C", "4f", 0.0682, 0.6024, 0.7372], ["H", "2e", 0.0203, 0.25, 0.9578], ["H", "2e", 0.244, 0.25, 0.3655], ["H", "4f", 0.0579, -0.0014, 0.2684], ["H", "4f", 0.1427, 0.6095, 0.612], ["H", "4f", 0.2278, 0.5975, 0.8626], ["H", "4f", 0.3026, 0.1426, 0.0794], ["B", "2e", 0.4773, 0.25, 0.7074], ["N", "2e", 0.0859, 0.25, 0.2518], ["F", "2e", 0.2049, 0.25, 0.6624], ["F", "2e", 0.5578, 0.25, 0.5368], ["F", "4f", 0.4268, 0.6128, 0.189]], "relaxed_in": "r²SCAN+rVV10", "starting_structure": "a measured one from the Crystallography Open Database"}, "ground_state": {"method": "r²SCAN+rVV10", "program": "dft", "energy_above_hull_meV_per_atom": 76, "magnetic_order": "none"}, "notes_on_the_results": {"notes": ["Every transition is moved up by 1.51 eV, which makes the least direct gap 10.06 eV, as in HSE06. That is also its band gap, to within 0.02 eV.", "The transition across r²SCAN+rVV10's least direct gap, at Γ, is weak: its Kane energy 2|p|²/m is 0.13 eV, as a mean over polarisations. That is summed over the 2 transitions within about 0.03 eV of the lowest. The first transition at that point whose mean Kane energy is 1 eV or more lies 0.66 eV higher.", "Direct absorption that is under 1 per μm, but can still matter in a thick piece, begins at the least direct gap of 10.06 eV.", "Some polarisation reaches 1 per μm at 10.35 eV, and at 10.53 eV all of them do, a spread of 0.18 eV. The first polarisation lies at 44° from c and the last at 7° from a, 67° apart.", "Up to 17 eV, the mean ε₂, smoothed by 0.1 eV, has a peak of 3.2 at 14.9 eV.", "The remaining notes are on the crystal's structure and ground state.", "Its volume ends 6% smaller than in the measured structure from which it began. The calculation leaves out thermal and zero-point expansion."]}, "run_times": {"this_property": ["HSE06 single point with band energies (38 atoms, 20 k-points, bands at 8 k-points): 14 s on 16 vCPUs (AMD EPYC).", "r²SCAN+rVV10 single point with independent-particle optics (38 atoms, 60 k-points, 160 bands, k·p interpolation between the k-points): 39 s on 16 vCPUs (AMD EPYC).", "r²SCAN+rVV10 single point with independent-particle optics (38 atoms, 60 k-points, 1 k-point for the optics, 75 empty bands): 13 s on 16 vCPUs (AMD EPYC).", "Together these used 18 vCPU-minutes."]}}